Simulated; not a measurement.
{"reaction": "[Pd(H₂O)₄]²⁺ + C₂O₄²⁻ ⇌ [Pd(C₂O₄)(H₂O)₂] + 2 H₂O", "what": "Binding of C₂O₄²⁻, to give Pd(II) with 1 × oxalate, at a net charge of 0", "ligand": {"name": "oxalate", "as_a_neutral_molecule": "C₂H₂O₄", "SMILES_without_its_movable_protons,_and_with_its_donors_numbered": "[O-:1]C(=[O:2])C([O-:3])=[O:4]"}, "about": "An equilibrium in water at 25 °C and infinite dilution, of the sort that decides what wet etches, cleans and polishes dissolve and keep in solution. A complex here has one central atom, and is given in its lowest form found, with whatever number of bound waters that has. Ions and ligands are crossed to fill series, so many of these species would really precipitate, polymerise or react further, or form too slowly to be seen, and none of that is considered.", "series": ["Binding of C₂O₄²⁻, to give M(II) with 1 × oxalate, at a net charge of 0", "Binding of L, with a charge of −2, to give Pd(II) with 1 × L, at a net charge of 0", "Binding of C₂O₄²⁻, to give Pd(II) with n × oxalate, at a net charge of +2 − 2n"], "method": {"solvent": "There are two models of the water, both inside a continuum. The fuller one gives each solute 12 explicit outer waters, beyond any that are bound to its centre. The other has no outer waters. The continuum has no hydrogen bonds, and hydrates small or highly charged ions too weakly, so without outer waters a reaction that neutralises charge is often too favourable by many powers of ten.", "structures": "The learned potential OrbMol-v2, with a cheap continuum and corrections from DFT, searched the number of bound waters, the donors, the protons' places, the shape and the conformation. The lowest forms were then relaxed in B3LYP-D4 by PySCF, in C-PCM water with SMD's radii, with def2-SVP on H to F, def2-TZVP on heavier atoms (less the main groups' f functions), and diffuse functions on N, chalcogens and halogens. They were ranked by their free energy in ωB97M-V, the main method, less 8 kJ/mol for each bound water, which is our estimate of its gain from outer waters. The lowest was given outer waters, as were any close second and any likely form with one or two more bound waters, which may last only among outer ones. The lowest of those was then taken, by that method and the potential's vibrations, or by DFT's own where those were in doubt. It's used in every method. The model with no outer waters uses the form from which that cluster was begun, which needn't be its own lowest. Except under its clusters, a species is described below as it is with no outer waters.", "outer_waters": "The learned potential searched about 250 arrangements of the outer waters on that form, and B3LYP-D4 relaxed the whole of the likeliest cluster in which the solute keeps its protons and ligands. Its vibrations are from one-sided differences of DFT's forces, less the potential's estimate of their anharmonic error. A solute X has the chemical potential of X(H₂O)₁₂, less that of (H₂O)₁₂ at a twelfth of the liquid's concentration. One minimum so stands for the liquid's many arrangements. Bound waters may come off as it relaxes, which leaves more than 12 outer ones, and those further ones are subtracted at water's own chemical potential. The solute's conformation isn't searched again among the waters, so it may keep an inner hydrogen bond that they would really open. A free ligand, or an ion with only water's ligands, usually has the mean of two or three independent searches. Any CCSD(T) value with outer waters is ωB97M-V's, plus what CCSD(T) changes in the reaction without them, in which each proton is for this counted as H₃O⁺ less H₂O. There is none if a species has another form among the waters.", "free_energies": "All methods share the terms for nuclear motion: a rigid rotor with B3LYP-D4's unscaled harmonic vibrations, from differences of its forces, with Grimme's free-rotor entropy for modes under about 100 cm⁻¹. Small imaginary wavenumbers, which waters' nearly free turns often give, count as real. The terms include the spin's multiplicity and the symmetry number, which for a complex and its clusters is that of its donors on the nearest ideal polyhedron, halved if it's chiral and its ligand isn't. A linear complex has the whole molecule's, if that is larger. Other forms, conformers and orbital degeneracy aren't counted. Solutes are at 1 mol/L, and water is the pure liquid.", "energies": "Final energies are single points by PySCF, in the def2-TZVPD basis with density fitting, in SMD's continuum of water at 25 °C, with SMD18's radii for Br and I and at least 2 Å for each metal. Elements past Kr have def2's scalar-relativistic core potentials, and there is no other relativity, no spin–orbit coupling and no counterpoise correction. The second continuum is C-PCM, with 1.2 times the van der Waals radii (1.32 Å for H, and at least 2.4 Å for metals) and no surface tensions. The values in a vacuum are on the same structures. There most ions with two or more negative charges don't bind their last electrons, which only the basis holds in. CCSD(T) is a composite estimate of its basis limit in a vacuum, with ωB97M-V's solvation energy added: Hartree–Fock in quadruple zeta, MP2's correlation extrapolated from triple and quadruple zeta (both by PySCF), and Psi4's DLPNO-CCSD(T) less its local MP2 in triple zeta, with its normal cut-offs, but for a tight one on pairs and looser ones on triples. The bases are jun-cc-pV(n+d)Z for H, B to F and Al to Cl, cc-pwCVnZ for the d block, and aug-cc-pwCVnZ less its highest diffuse shell for the heavier p block, with core potentials from Cu on. The d block's outer cores and the heavier p block's d shells are correlated, and other cores are frozen. On 14 small reactions of ours, the local approximation was 0.014 eV (0.6% of their mean size) from canonical CCSD(T) on average, and at most 0.04 eV (3%), and bound every complex a little too weakly.", "water": "With outer waters, a water molecule's chemical potential is the step from (H₂O)₁₂ to (H₂O)₁₃, by the means of about 16 searches of each. Without them, it's that of one molecule in the continuum, at 55.34 mol/L.", "properties": "Charges, spins and Wiberg's bond orders are of ωB97M-V's orbitals in SMD, in intrinsic atomic orbitals that are built on the free atoms' Hartree–Fock orbitals. The frontier levels are that calculation's too, where the lowest empty one is often a diffuse state, and the dipole is about the centre of mass.", "tests": "Of 464 species that were searched again with twice the starts, 13 came out over 14 kJ/mol lower with outer waters, which is 2.5 powers of ten in a constant, and 13 as much higher. The largest fall was 25 kJ/mol. Of 925 searches of outer waters on ions that had several, 1 ended over 25 kJ/mol above their middle one, or the lower of two. Such a stray is left out, but wouldn't be noticed in a complex with a ligand, which nearly always has only one. In 189 reactions with no outer waters, ωB97M-V/def2-QZVPPD was 2.9 kJ/mol from the main method on average (4.2% of their free energies' mean size). In 189 reactions with no outer waters, ωB97M-V by Psi4 was 0.9 kJ/mol from the main method on average (1.3% of their free energies' mean size).", "runs": "The runs below include those on rival forms, whose warnings needn't apply to the forms that are used."}, "doubts": ["Some of these results are doubtful; see the notes after them."], "results": [{"model": "with 12 outer waters", "equation": "[Pd(H₂O)₄]²⁺ + C₂O₄²⁻ ⇌ [Pd(C₂O₄)(H₂O)₂] + 2 H₂O", "known_error": "Against 553 binding constants that were measured, or follow from measured constants, ωB97M-V's values with 12 outer waters were 2.5 powers of ten off on average (50% of their mean size), with a mean error of +1.8. The other methods' average misses were: PBE0-D3(BJ) 3.3, r²SCAN-D4 2.9, CCSD(T) 2.5 (on 131). Between like-charged cases that differ only in the ion or the ligand, the 2741 changes were off by 67% of their measured mean size, and 92% of the 1754 of a power of ten or more had the right sign. Within one oxidation state, the 2708 changes were off by 67% of their measured mean size, and 92% of the 1736 of a power of ten or more had the right sign. The check of ωB97M-V, whose marks were 2 powers of ten, 50% and 85%, was missed. For the 172 with a ligand that we class, like this one, as binding by two donors, the mean error was +2.3, with a standard deviation of 1.8. For the 77 with this case's charges, the mean error was +2.1, with a standard deviation of 2.1. For the 11 with this ion, the mean error was +0.3, with a standard deviation of 1.9. For the 9 with this ligand, the mean error was +1.9, with a standard deviation of 1.5.", "scatter": "Independent searches of one solute's outer waters scatter by about 6 kJ/mol, which here is a standard deviation of about 1.3 in the value.", "log₁₀ K of binding": {"ωB97M-V": 9.2, "PBE0-D3(BJ)": 10.8, "r²SCAN-D4": 11.3, "CCSD(T)": 13.0}, "agreement": "The 4 methods agree in sign, and span 3.8, or 41% of ωB97M-V's value. They share the structures and the model of the water, whose errors aren't in that spread."}, {"model": "with no outer waters", "equation": "[Pd(H₂O)₄]²⁺ + C₂O₄²⁻ ⇌ [Pd(C₂O₄)(H₂O)₂] + 2 H₂O", "known_error": "Against 553 binding constants that were measured, or follow from measured constants, ωB97M-V's values with no outer waters were 9.3 powers of ten off on average (185% of their mean size), with a mean error of +9.3. The other methods' average misses were: PBE0-D3(BJ) 10.0, r²SCAN-D4 10.1, LC-ωPBE-D3(BJ) 10.4, CCSD(T) 9.1 (on 188). Between like-charged cases that differ only in the ion or the ligand, the 2741 changes were off by 121% of their measured mean size, and 93% of the 1754 of a power of ten or more had the right sign. Within one oxidation state, the 2708 changes were off by 120% of their measured mean size, and 93% of the 1736 of a power of ten or more had the right sign. The check of ωB97M-V, whose marks were 2 powers of ten, 50% and 85%, was missed. For the 172 with a ligand that we class, like this one, as binding by two donors, the mean error was +9.8, with a standard deviation of 4.6. For the 77 with this case's charges, the mean error was +10.2, with a standard deviation of 3.4. For the 11 with this ion, the mean error was +6.0, with a standard deviation of 3.2. For the 9 with this ligand, the mean error was +8.8, with a standard deviation of 1.9.", "log₁₀ K of binding": {"ωB97M-V": 24.5, "PBE0-D3(BJ)": 25.6, "r²SCAN-D4": 27.6, "LC-ωPBE-D3(BJ)": 24.9, "CCSD(T)": 28.3}, "agreement": "The 5 methods agree in sign, and span 3.8, or 16% of ωB97M-V's value. They share the structures and the model of the water, whose errors aren't in that spread.", "in_another_continuum": {"ωB97M-V in C-PCM": 36.2}}], "free_energy's_parts_kJ_per_mol": {"ωB97M-V energy in a vacuum": -1778.6, "ωB97M-V SMD solvation": 1659.8, "B3LYP-D4 nuclear motion, with spin and symmetry": -21.2, "total with no outer waters": -140.0, "ωB97M-V change to the model with outer waters": 87.5, "total with 12 outer waters": -52.5}, "species": [{"species": "[Pd(H₂O)₄]²⁺", "spin": "singlet", "spins_tried": ["singlet"], "coordination_number": 4, "shape": "square planar", "bonds_to_the_centre": [{"donor": "H₂O", "B3LYP-D4_lengths_Å": [2.037, 2.037, 2.039, 2.039], "ωB97M-V_bond_orders": [0.34, 0.34, 0.33, 0.33]}], "ωB97M-V_charges_e": {"Pd": 1.11, "H₂O, on average": 0.22}, "most_positive_proton": {"on": "O", "ωB97M-V_charge_e": 0.457, "B3LYP-D4_bond_length_Å": 0.976}, "ωB97M-V_levels_eV": {"highest filled": -11.048, "lowest empty": -1.159}, "ωB97M-V_dipole_D": 3.67, "ωB97M-V_SMD_solvation_energy_kJ_per_mol": -980.7, "CCSD_T1_diagnostic": 0.0158, "B3LYP-D4_zero_point_energy_kJ_per_mol": 270.7, "B3LYP-D4_symmetric_stretch_of_the_bonds_to_the_centre_cm⁻¹": 446, "symmetry_number": 8, "searched": {"relaxations by the learned potential": 264, "constitutions ranked by DFT": 4, "forms that DFT began to relax": 5}, "its_clusters_with_outer_waters": [{"hydrogen_bonds_given_to_the_outer_waters": 8, "hydrogen_bonds_taken_from_them": 2, "ωB97M-V_charge_on_them_e": 0.71, "B3LYP-D4_bonds_to_the_centre_Å": {"H₂O": [2.032, 2.036, 2.036, 2.044]}, "ωB97M-V_chemical_potential_less_that_with_no_outer_waters_kJ_per_mol": -66.3}, {"hydrogen_bonds_given_to_the_outer_waters": 8, "hydrogen_bonds_taken_from_them": 2, "ωB97M-V_charge_on_them_e": 0.65, "B3LYP-D4_bonds_to_the_centre_Å": {"H₂O": [2.03, 2.038, 2.04, 2.048]}, "ωB97M-V_chemical_potential_less_that_with_no_outer_waters_kJ_per_mol": -47.0}, {"hydrogen_bonds_given_to_the_outer_waters": 8, "hydrogen_bonds_taken_from_them": 2, "ωB97M-V_charge_on_them_e": 0.74, "B3LYP-D4_bonds_to_the_centre_Å": {"H₂O": [2.034, 2.034, 2.035, 2.043]}, "ωB97M-V_chemical_potential_less_that_with_no_outer_waters_kJ_per_mol": -60.4}]}, {"species": "C₂O₄²⁻", "spin": "singlet", "ωB97M-V_most_negative_donor's_charge_e": -0.78, "ωB97M-V_levels_eV": {"highest filled": -8.676, "lowest empty": 1.176}, "ωB97M-V_dipole_D": 0.0, "ωB97M-V_SMD_solvation_energy_kJ_per_mol": -932.7, "CCSD_T1_diagnostic": 0.0196, "B3LYP-D4_zero_point_energy_kJ_per_mol": 61.3, "symmetry_number": 4, "searched": {"relaxations by the learned potential": 176, "constitutions ranked by DFT": 1, "forms that DFT began to relax": 2}, "its_clusters_with_outer_waters": [{"hydrogen_bonds_given_to_the_outer_waters": 0, "hydrogen_bonds_taken_from_them": 8, "ωB97M-V_charge_on_them_e": -0.58, "ωB97M-V_chemical_potential_less_that_with_no_outer_waters_kJ_per_mol": -24.8}, {"hydrogen_bonds_given_to_the_outer_waters": 0, "hydrogen_bonds_taken_from_them": 8, "ωB97M-V_charge_on_them_e": -0.53, "ωB97M-V_chemical_potential_less_that_with_no_outer_waters_kJ_per_mol": -19.6}, {"hydrogen_bonds_given_to_the_outer_waters": 0, "hydrogen_bonds_taken_from_them": 8, "ωB97M-V_charge_on_them_e": -0.59, "ωB97M-V_chemical_potential_less_that_with_no_outer_waters_kJ_per_mol": -25.5}]}, {"species": "[Pd(C₂O₄)(H₂O)₂]", "spin": "singlet", "spins_tried": ["singlet"], "coordination_number": 4, "shape": "square planar", "opposite_each_other": ["H₂O and carboxyl O of C₂O₄", "H₂O and carboxyl O of C₂O₄"], "bonds_to_the_centre": [{"donor": "carboxyl O of C₂O₄", "B3LYP-D4_lengths_Å": [1.991, 1.991], "ωB97M-V_bond_orders": [0.42, 0.42]}, {"donor": "H₂O", "B3LYP-D4_lengths_Å": [2.082, 2.082], "ωB97M-V_bond_orders": [0.26, 0.26]}], "ωB97M-V_charges_e": {"Pd": 1.02, "C₂O₄": -1.38, "H₂O, on average": 0.18}, "most_positive_proton": {"on": "O", "ωB97M-V_charge_e": 0.449, "B3LYP-D4_bond_length_Å": 0.974}, "ωB97M-V_levels_eV": {"highest filled": -10.034, "lowest empty": -0.332}, "ωB97M-V_dipole_D": 20.78, "ωB97M-V_SMD_solvation_energy_kJ_per_mol": -192.0, "CCSD_T1_diagnostic": 0.0225, "B3LYP-D4_zero_point_energy_kJ_per_mol": 202.8, "symmetry_number": 2, "searched": {"relaxations by the learned potential": 660, "constitutions ranked by DFT": 34, "forms that DFT began to relax": 11}, "B3LYP-D4_harmonic_wavenumbers_cm⁻¹": "62i 28i 79 80 139 162 176 209 298 347 356 416 420 474 564 587 595 600 743 751 800 843 904 1267 1397 1588 1592 1704 1729 3711 3713 3782 3783", "B3LYP-D4_atoms_Å": "Pd 0.000 0.000 0.000; O 0.034 1.662 -1.097; C 0.521 1.487 -2.288; O 0.631 2.373 -3.123; C 0.975 0.029 -2.601; O 0.802 -0.815 -1.630; O 1.452 -0.261 -3.689; O -0.894 0.921 1.639; O 0.048 -1.765 1.103; H -1.000 1.881 1.514; H -0.377 0.818 2.458; H 0.423 -2.512 0.604; H -0.836 -2.058 1.389", "its_clusters_with_outer_waters": [{"hydrogen_bonds_given_to_the_outer_waters": 4, "hydrogen_bonds_taken_from_them": 5, "ωB97M-V_charge_on_them_e": 0.2, "B3LYP-D4_bonds_to_the_centre_Å": {"carboxyl O of C₂O₄": [1.984, 2.029], "H₂O": [2.054, 2.063]}, "ωB97M-V_chemical_potential_less_that_with_no_outer_waters_kJ_per_mol": -11.8}], "the_first_cluster's_B3LYP-D4_atoms_Å": "Pd 0.000 0.000 0.000; O 0.207 1.842 -0.826; C 0.136 1.833 -2.128; O 0.264 2.821 -2.833; C -0.153 0.434 -2.745; O -0.325 -0.514 -1.889; O -0.212 0.270 -3.961; O 0.310 0.572 1.957; O -0.327 -1.926 0.633; H 0.952 1.344 2.101; H 0.636 -0.207 2.493; H -0.182 -2.567 -0.136; H -1.329 -1.959 0.794; O -2.863 -4.205 -0.693; H -2.982 -3.462 -0.057; H -3.027 -5.010 -0.178; O 1.887 2.604 2.355; H 1.776 2.939 3.258; H 1.508 3.307 1.759; O 1.015 -1.745 3.055; H 0.560 -2.129 2.275; H 0.488 -2.020 3.821; O -2.924 -1.914 0.865; H -3.197 -1.159 0.283; H -3.199 -1.655 1.780; O -2.486 2.500 0.322; H -2.409 2.133 1.236; H -1.600 2.374 -0.064; O -3.604 0.169 -0.774; H -3.264 1.023 -0.417; H -4.563 0.289 -0.843; O -2.167 1.367 2.823; H -2.089 2.007 3.547; H -1.244 1.081 2.620; O 0.821 4.239 0.505; H 0.603 3.461 -0.051; H -0.056 4.618 0.744; O -1.785 5.129 1.008; H -2.168 4.249 0.784; H -2.000 5.263 1.943; O -0.261 -2.709 -3.995; H 0.452 -3.022 -4.572; H -0.229 -1.733 -4.061; O -0.217 -3.682 -1.330; H -0.199 -3.303 -2.238; H -1.151 -3.969 -1.188; O -3.576 -0.945 3.332; H -3.165 -1.413 4.075; H -3.070 -0.101 3.246"}], "notes_on_the_results": {"doubts": ["[Pd(H₂O)₄]²⁺: In a cluster with outer waters: It has an imaginary wavenumber of 133i cm⁻¹, which was counted as real, so it may not be a minimum."]}, "run_times": ["a search by a learned potential (OrbMol-v2, with a cheap continuum), with single points by B3LYP-D4 in C-PCM water in PySCF, 3 runs (3 to 13 atoms): 18 to 76 s each on 8 vCPUs (AMD EPYC).", "relaxation of the likeliest forms by B3LYP-D4 in C-PCM water, in PySCF, 3 runs (3 to 13 atoms): 17 to 424 s each on 4 vCPUs (AMD EPYC).", "a search by a learned potential (OrbMol-v2, with a cheap continuum), with single points and forces by B3LYP-D4 in C-PCM water in PySCF (13 atoms): 104 s on 8 vCPUs (AMD EPYC).", "vibrations by B3LYP-D4 in C-PCM water, in PySCF, 3 runs (3 to 13 atoms): 5 to 297 s each on 4 vCPUs (AMD EPYC).", "def2-TZVPD single points in PySCF, in four functionals in SMD water, and in ωB97M-V also in C-PCM and a vacuum, 8 runs (3 to 13 atoms): 11 to 500 s each on 4 vCPUs (AMD EPYC).", "a search of outer waters by a learned potential (OrbMol-v2, with a cheap continuum), 7 runs (42 to 49 atoms): 415 to 818 s each on 32 vCPUs (AMD EPYC, Intel Xeon).", "relaxation with outer waters by B3LYP-D4 in C-PCM water, in PySCF, 7 runs (42 to 49 atoms): 591 to 2,362 s each on 16 vCPUs (AMD EPYC, Intel Xeon).", "vibrations with outer waters by B3LYP-D4 in C-PCM water, in PySCF, 11 runs (42 to 49 atoms): 1,059 to 1,955 s each on 32 vCPUs (AMD EPYC, Intel Xeon).", "def2-TZVPD single points in PySCF, in three functionals in SMD water, 7 runs (42 to 49 atoms): 539 to 1,421 s each on 16 vCPUs (AMD EPYC, Intel Xeon).", "a search by a learned potential (OrbMol-v2, with a cheap continuum), with single points by B3LYP-D4 in C-PCM water in PySCF (19 atoms): 140 s on 16 vCPUs (Intel Xeon).", "relaxation of the likeliest forms by B3LYP-D4 in C-PCM water, in PySCF, 2 runs (16 atoms): 321 to 660 s each on 8 vCPUs (AMD EPYC, Intel Xeon).", "a search by a learned potential (OrbMol-v2, with a cheap continuum), with single points and forces by B3LYP-D4 in C-PCM water in PySCF, 2 runs (16 to 19 atoms): 161 to 205 s each on 16 vCPUs (AMD EPYC).", "vibrations by B3LYP-D4 in C-PCM water, in PySCF (13 atoms): 191 s on 16 vCPUs (AMD EPYC)."]}